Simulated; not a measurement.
{"formula": "HgIn2Te4", "space_group": "I-42m", "property": "relaxed structure and ground state", "method": {"name": "revPBE+D3", "program": "dft", "in_general": "The crystal is relaxed with density functional theory in a plane-wave PAW code, using revPBE+D3, with spin. That is revPBE, a GGA functional, with the D3(BJ) correction for dispersion forces. DFT starts from a learned potential's guess (PET-MAD or PET-OMat) where that lies near the starting structure, and from the starting structure too where the guess goes far. A few collinear magnetic orders are tried wherever a moment survives, and the relaxation keeps the starting symmetry unless such an order lowers it. All this is at 0 K, for perfectly ordered crystals, without zero-point energy, spin–orbit coupling or a Hubbard U.", "caveats": ["Spin–orbit coupling, which is left out, may narrow or close this gap. In our tests on 257 tellurides, pooled over methods from PBE and r²SCAN to hybrids and G₀W₀, it took 0.2 eV off the gap in the median, and up to 0.6.", "Two orderings of Hg and In have been reported. This is the one in I-42m, and the one in I-4 is calculated apart."]}, "values": {"volume_Å3_per_atom": 33.82, "density_g_per_cm3": 6.6, "formation_energy_eV_per_atom": -0.21, "band_gap_eV": 0.51, "least_direct_gap_eV": 0.51, "magnetic_order": "none"}, "structure": {"cell": {"a": 6.169, "c": 12.441}, "sites": [["Hg", "2a", 0, 0, 0], ["In", "4d", 0, 0.5, 0.25], ["Te", "8i", 0.2872, 0.2872, 0.1094]], "relaxed_in": "revPBE+D3", "starting_structure": "a guess, made by ordering Hg and In as in a defect stannite, in the cell of an entry of the Crystallography Open Database", "before_relaxation": {"space_group": "I-42m", "cell": {"a": 6.186, "c": 12.37}, "sites": [["Hg", "2a", 0, 0, 0], ["In", "4d", 0, 0.5, 0.25], ["Te", "8i", 0.273, 0.273, 0.113]]}}, "notes_on_the_results": {"notes": ["Relaxed HgIn₂Te₄: space group I-42m, 7 atoms in the primitive cell, 33.82 Å³ per atom, 6.60 g/cm³", "Neighbours: Hg has 4 Te at 2.85 Å [HgTe₄ tetrahedron, angles 103 to 123°]. In has 4 Te at 2.81 Å [InTe₄ tetrahedron, angles 103 to 113°]. Te has 2 In at 2.81 Å and 1 Hg at 2.85 Å.", "Formation energy: −0.210 eV per atom, from bcc Hg (space group Im-3m; revPBE+D3 puts this form 12 meV per atom lower than α-Hg), fcc In (space group Fm-3m, not its usual form) and trigonal Te (space group P3_121).", "Magnetism: no moments survive from a start with parallel spins.", "Band gap (revPBE+D3): 0.51 eV, direct, at Γ. Spin–orbit coupling, which is left out, may narrow or close this gap. In our tests on 257 tellurides, pooled over methods from PBE and r²SCAN to hybrids and G₀W₀, it took 0.2 eV off the gap in the median, and up to 0.6."]}, "run_times": {"this_calculation": ["The learned potential PET-MAD, first guess at the structure, which DFT may not use (7 atoms): 16 s on 4 vCPUs (AMD EPYC).", "revPBE+D3 single point, 3 runs (7 atoms): from 7 s (6×6×6 k-mesh) to 29 s (36 k-points, spin-polarised) on 4 vCPUs, summing to 46 s.", "revPBE+D3 relaxation (7 atoms, 75 k-points, 9 steps): 36 s on 4 vCPUs (AMD EPYC).", "revPBE+D3 single point with band energies, 4 runs (7 atoms, 5×5×5 k-mesh): from 7 s (bands at 10 k-points) to 45 s (bands at 61 k-points) on 4 vCPUs, summing to 69 s.", "s-dftd3, D3 dispersion energies at several volumes (7 atoms): 1 s on 4 vCPUs (AMD EPYC).", "Together these used 11 vCPU-minutes."]}}